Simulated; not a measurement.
{"formula": "Cu7Ag", "space_group": "C2/m", "property": "electric field gradients and quadrupole couplings", "method": {"name": "r²SCAN", "program": "dft", "known_error": "In our tests on 74 crystals, 83 quadrupole couplings of various elements lay typically 10% from the measured ones, and within 25% four times in five, though small ones can be far off."}, "caution": "Some of these results are doubtful; see the notes after them.", "values": {"sites": null}, "structure": {"cell": {"a": 16.86, "b": 2.611, "c": 4.459, "beta": 94.26}, "sites": [["Cu", "2a", 0, 0, 0], ["Cu", "4i", 0.1316, 0, 0.3739], ["Cu", "4i", 0.2485, 0, 0.7521], ["Cu", "4i", 0.3725, 0, 0.1156], ["Ag", "2d", 0, 0.5, 0.5]], "relaxed_in": "r²SCAN", "starting_structure": "a calculated one from the Open Quantum Materials Database"}, "ground_state": {"method": "r²SCAN", "program": "dft", "energy_above_hull_meV_per_atom": 66, "magnetic_order": "none"}, "notes_on_the_results": {"notes": ["The gradients are for atoms at rest. Vzz is the tensor's principal value of largest size, in 10²¹ V/m², and η its asymmetry. C_Q is the size of eQVzz/h, for ⁶³Cu, which has spin 3/2 and Q = −220 mb (Stone, IAEA, INDC(NDS)-0833, 2021). A site's number counts its element's sites in the structure's order. None is given as a value, since a gradient at Cu didn't settle.", "At Cu1, Vzz = −0.58 at 31° to its shortest bond (to Ag) and η = 0.63, so ⁶³Cu has C_Q = 3.09 MHz and its NQR line at 1.64 MHz. A coarser mesh of k-points changes it by 13%.", "The gradient at Cu2 didn't settle, since its Vzz of about −0.08 changes by 0.11 on a coarser mesh of k-points.", "The gradient at Cu3 didn't settle, since its Vzz of about −0.24 changes by 0.14 on a coarser mesh of k-points.", "The gradient at Cu4 didn't settle, since its Vzz of about −0.15 changes by 0.10 on a coarser mesh of k-points.", "By Löwdin's projections, Cu1's d orbitals hold 9.82 electrons, and dxy + dx²−y² − (dxz + dyz)/2 − dz² is 0.00, with z along the axis of Vzz. These counts move charge from anions to cations, so they compare only between sites with like neighbours, and to about 0.03 electron. A positive imbalance makes Vzz more positive, but uneven p orbitals, which aren't counted, often outweigh it.", "Vzz at other sites: Ag +1.40.", "At another element's site that isn't called unsure, a coarser mesh of k-points may change the gradient by up to a quarter, or by 0.04 × 10²¹ V/m² where it is small.", "The remaining notes are on the crystal's structure and ground state.", "Another structure of this formula, one from OQMD in space group Pmmm, lies 16 meV per atom below the crystal."]}, "run_times": {"this_property": ["r²SCAN single point with electric field gradients, 2 runs (8 atoms): 24 s (1,980 k-points) and 53 s (4,410 k-points) on 16 vCPUs (AMD EPYC).", "r²SCAN single point (8 atoms, 960 k-points): 33 s on 16 vCPUs (AMD EPYC).", "Together these used 29 vCPU-minutes."]}}